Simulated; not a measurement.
{"formula": "ZnGa2S4", "space_group": "I-4", "property": "point defect", "of": {"defect": "Mg on Ga's site", "site": ["Ga", "2b", 0, 0, 0.5]}, "method": {"name": "r²SCAN supercell at one k-point, searched from several starting structures in PBEsol, corrected for its size, and set against HSE06's band edges", "program": "VASP 6.6.1, with our DFT code for the band edges and the permittivity, and pydefect 0.10.1 for the correction", "known_error": "Twenty-four acceptors' levels were 0.26 eV from measured ones on average, and mostly too deep, and localised holes were up to 0.8 eV too deep; formation energies were 0.5 eV off for Schottky and Frenkel pairs, nearly all in halides, and a like calculation of neutral oxygen vacancies was 0.8 eV off."}, "notes": ["Charges from +1 to −1 were calculated, in a supercell of 56 atoms whose images lie 10.6 Å apart. There, at one mean-value k-point, away from Γ, VASP relaxed nine defect structures with PBEsol, and then, with r²SCAN, the best at each charge that the defect held. A relaxation stops, often at its first step in the second functional, once it is predicted to gain under 4 meV more in the first or 8 meV in the second, and that gain is counted. One that runs out of steps may have up to 50 meV left. The size correction (after Kumagai and Oba) uses a static permittivity of 8.4 to 8.9 by axis. Of two sites it is on the one that is lowest at a charge of −1, by 0.04 eV in PBEsol. Its other charges were started only there, and on another site its levels may differ.", "The remaining notes are on the crystal's structure and ground state.", "The gap in r²SCAN is typically 20 to 30% too narrow, by our tests."], "caution": "Some of these results are doubtful; see the notes after them.", "structure": {"cell": {"a": 5.311, "c": 10.399}, "sites": [["Zn", "2a", 0, 0, 0], ["Ga", "2b", 0, 0, 0.5], ["Ga", "2c", 0, 0.5, 0.25], ["S", "8g", 0.241, 0.2503, 0.6301]], "relaxed_in": "r²SCAN", "starting_structure": "a calculated one from the Materials Project"}, "values": {"host_band_gap_eV": 3.54, "stable_charges": [0, -1], "further_charges_may_be_stable": true, "transition_levels": [{"charges": "0/-1", "above_valence_band_eV": 0.7, "below_conduction_band_eV": 2.84, "kind": "hole localised at the defect"}], "formation_energy_with_fermi_level_at_valence_band_top_eV": {"+1": 1.72, "0": 1.51, "-1": 2.21}, "formation_energy_with_fermi_level_in_mid_gap_eV": 0.44, "growth_for_these_energies": {"favours_the_defect": "most", "chemical_potentials_from_elements_at_0_K_eV": {"Mg": -3.35, "Ga": -2.14}, "in_equilibrium_with": ["elemental S", "solid ZnS from the Materials Project", "solid MgS from the Materials Project"]}, "unpaired_electrons": {"0": 1, "-1": 0}, "capture_of_a_carrier": {"charge_before": 0, "captures": "electron", "zero_phonon_line_eV": 2.84, "relaxation_energy_eV": 0.6, "mean_phonon_energy_meV": 26, "huang_rhys_factor": 22.9, "classical_barrier_to_nonradiative_capture_eV": 2.12, "emission_peak_if_radiative_eV": 2.25, "emission_width_at_300_K_eV": 0.43}}, "ground_state": {"method": "r²SCAN", "program": "our DFT code", "energy_above_hull_meV_per_atom": 0, "magnetic_order": "none"}, "notes_on_the_results": {"notes": ["Aligned by the mean electrostatic potential, HSE06's valence-band top lies 0.41 eV below r²SCAN's, and its conduction-band bottom 0.20 eV above r²SCAN's, whose gap is 2.93 eV with the supercell's settings. Unless it is said below, a deep level stays put while those edges move, so its depth changes by that edge's shift.", "At the level (0/−1) the hole is localised on a single S (one with 1 Ga, 1 Mg and 1 Zn neighbours). Its energy is taken from the orbital that it empties, in the distorted cell with that orbital filled, since r²SCAN would spread it out, and moves with the valence-band top from r²SCAN to HSE06. It isn't known whether the defect can turn positive, since no starting structure put a second hole into the first one's distortion.", "At a charge of −1, it has 4 S at 2.41 Å, where Ga had 4 S at 2.29 Å. At a charge of 0 the defect has the localised hole. 56% of its orbital is on one S, with 21% on another S nearby. The first S's bond to Ga, of 2.23 Å, lengthens by 0.06 Å, its bond to Zn, of 2.29 Å, lengthens by 0.07 Å, and its bond to Mg, of 2.41 Å, lengthens by 0.08 Å. The S moves 0.29 Å relative to those neighbours.", "At a charge of +1 it or the atoms near it can rearrange, but the best such structure that was found misses being stable by 0.21 eV where it comes nearest: it has 4 S at 2.32 to 2.46 Å, where Ga had 4 S at 2.29 Å, and lies 0.6 Å off the site, and 2 S atoms have moved 0.8 Å off their sites, and two S have formed a bond of 2.12 Å.", "At a charge of 0 the defect can capture an electron from the conduction-band bottom, which frees 2.84 eV. The atoms then move, by 3.3 amu^½ Å in mass-weighted distance, and give 0.60 eV to phonons, so the emission peaks at 2.25 eV. Of that relaxation, 0.13 eV is the correction for the cell's size, mostly for the ions' polarisation beyond it. The motion and its forces are only those within the cell. By the forces that set off that motion, the phonons' mean energy is 26 meV, and so the Huang–Rhys factor is 23. That makes the band 0.29 eV wide at half its height in the cold, and 0.43 eV at 300 K. The two states' parabolas cross 2.1 eV up, which is the classical barrier to capture without light. Any error in HSE06's gap passes into these energies. Stiff modes rule the phonons' mean energy, so the Huang–Rhys factor is a lower bound. In our tests in GaN, this method's emission peaks were 0.15 to 0.9 eV too low.", "With the Fermi level less than 1.33 eV below the conduction-band bottom its energy is below zero, so it would form until it had pushed the Fermi level back.", "Only the nearest neighbours are listed, so longer bonds may be left out. HSE06 often makes so wide a gap too narrow, by a few tenths of an eV or, in the widest, by over 2 eV, so levels may lie further from one edge or both than is given, and one just inside the true gap may be missed. The edges' error also passes into the formation energies of charged states, and of those with a shallow or localised carrier."]}, "run_times": {"this_property": ["Our DFT code, r²SCAN single point (7 atoms, 75 k-points): 6 s on 4 vCPUs (AMD EPYC).", "Our DFT code, HSE06 single point with band energies (7 atoms, 75 k-points, bands at 3 k-points): 35 s on 16 vCPUs (AMD EPYC).", "Our DFT code, r²SCAN single point with band energies (7 atoms, 128 k-points, bands at 4 k-points): 7 s on 4 vCPUs (AMD EPYC).", "Our DFT code, r²SCAN DFPT Γ-point phonons, permittivity and Born charges with their ground state (7 atoms, 5×5×5 k-mesh, further k-points of its own for the field's response): 15 s on 16 vCPUs (AMD EPYC).", "pydefect, finite-size charge corrections, 12 runs: 2 to 4 s each on 4 vCPUs, summing to 36 s.", "Its runs, timed or not, include those on the perfect crystal, and any on an element, but not those behind its hull of competing phases."]}}